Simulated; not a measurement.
{"material": "amorphous Ga₀.₈Al₀.₂O₁.₅ on 4H-SiC", "family": "amorphous insulators on GaN and silicon carbide", "design": {"channel": "4H-SiC", "host": "Ga", "guest": "Al", "share": 0.2, "nitrogen": 0}, "what": "one periodic stack of amorphous Ga₀.₈Al₀.₂O₁.₅ and 4H-SiC(0001), with two interfaces", "formula": "Al9Ga37C120H24O81Si120", "method": "Quenched from the melt with the learned potential PET-MAD, and partly relaxed in r²SCAN with the channel's inner planes held. The barriers use this stack's line-up, HSE06 edges for the channel, and dielectric-dependent PBE0 edges for the vibrating glass. The channel is two mirrored halves, whose backs are capped with hydrogen and face each other across a gap.", "check_against_measurements": {"summary": "Barriers for holes were compared with 18 photoemission values from three groups, mostly of simple oxides on GaN. A change of insulator within one group's values was 0.63 eV off, against 1.03 eV for predicting no change, but among the metal oxides alone it was hardly better than predicting no change. Barriers for electrons failed the same check (1.6 eV off, no better than no change), and oxynitrides, the interface's own dipole and the other properties are unchecked.", "properties": {"barrier for holes": {"bar": "missed, with an error in a change of 0.63 eV, where 0.5 was allowed and predicting no change gives 1.03", "least_change_taken_as_resolved": "0.65 eV"}}, "failed": {"barrier for electrons": "an error in a change of 1.63 eV, against a bar of 0.50 and 1.60 for predicting no change"}}, "known_limit": "Against 12 measured cases on GaN and SiC, ten of this method's conduction edges were within about 0.8 eV, as often high as low. MgO's was about 3 eV too low, and that of an oxide of Al and Ti 1.5 eV too high. So a change in the barrier for electrons between insulators was no better than predicting none.", "caveats": ["By our own rule, a cell is partly crystallised if its cations' strongest Bragg peak is over half a perfect crystal's. Glassy ones have 0.15 to 0.4 of it, and some lie between.", "The hybrid's gaps of these glasses can miss those of real films by about 2 eV either way. Silica's is 9.9 eV against a measured 8.9 (Afanas'ev and Stesmans, 2000), and MgO's barriers on GaN are 2.3 eV for holes and 0.1 for electrons, against a measured 1.2 and 2.8 (Supardan and colleagues, 2019)."], "quench_ps": 13.8, "partly_crystallised": false, "strongest_bragg_peak_of_the_cations": 0.295, "barriers_ev": {"electrons": -0.359, "holes": 2.232}, "r2scan_gap_at_one_k_point_ev": 2.365, "largest_force_left_ev_angstrom": 0.126, "structure_from_learned_potential": {"lattice_angstrom": [[9.228, 5.328, 0.0], [-9.228, 5.328, 0.0], [0.0, 0.0, 45.279]], "sites_fractional": [["Si", 0.9986, 0.4985, 0.6046], ["Si", 0.1662, 0.8332, 0.605], ["Si", 0.9986, 0.9962, 0.6056], ["Si", 0.1677, 0.3349, 0.6051], ["Si", 0.331, 0.666, 0.6054], ["Si", 0.3345, 0.1662, 0.6038], ["Si", 0.4979, 0.4985, 0.6051], ["Si", 0.6678, 0.8344, 0.6054], ["Si", 0.5002, 0.9998, 0.605], ["Si", 0.6658, 0.333, 0.6043], ["Si", 0.8298, 0.6658, 0.6052], ["Si", 0.8294, 0.1649, 0.606], ["C", 0.1652, 0.666, 0.5912], ["C", 0.3341, 0.9993, 0.5909], ["C", 0.1658, 0.1658, 0.592], ["C", 0.3332, 0.5009, 0.5911], ["C", 0.4997, 0.833, 0.592], ["C", 0.5002, 0.3336, 0.5906], ["C", 0.6641, 0.6664, 0.5914], ["C", 0.8339, 0.001, 0.5917], ["C", 0.6653, 0.1661, 0.591], ["C", 0.8322, 0.5, 0.5914], ["C", 0.9984, 0.8309, 0.5912], ["C", 0.9981, 0.3305, 0.5917], ["Si", 0.1663, 0.6665, 0.5497], ["Si", 0.3337, 0.9998, 0.5494], ["Si", 0.1661, 0.1664, 0.5499], ["Si", 0.3334, 0.5004, 0.5496], ["Si", 0.4999, 0.8331, 0.5499], ["Si", 0.5001, 0.3335, 0.5493], ["Si", 0.666, 0.6667, 0.5497], ["Si", 0.8337, 0.0005, 0.5499], ["Si", 0.6663, 0.1664, 0.5495], ["Si", 0.8332, 0.5003, 0.5496], ["Si", 0.9996, 0.8327, 0.5497], ["Si", 0.9995, 0.3324, 0.5499], ["C", 0.1667, 0.5, 0.5358], ["C", 0.3333, 0.8333, 0.5358], ["C", 0.1667, 1.0, 0.5358], ["C", 0.3333, 0.3333, 0.5358], ["C", 0.5, 0.6667, 0.5358], ["C", 0.5, 0.1667, 0.5358], ["C", 0.6667, 0.5, 0.5358], ["C", 0.8333, 0.8333, 0.5358], ["C", 0.6667, 1.0, 0.5358], ["C", 0.8333, 0.3333, 0.5358], ["C", 0.0, 0.6667, 0.5358], ["C", 0.0, 0.1667, 0.5358], ["Si", 0.1667, 0.5, 0.494], ["Si", 0.3333, 0.8333, 0.494], ["Si", 0.1667, 1.0, 0.494], ["Si", 0.3333, 0.3333, 0.494], ["Si", 0.5, 0.6667, 0.494], ["Si", 0.5, 0.1667, 0.494], ["Si", 0.6667, 0.5, 0.494], ["Si", 0.8333, 0.8333, 0.494], ["Si", 0.6667, 1.0, 0.494], ["Si", 0.8333, 0.3333, 0.494], ["Si", 0.0, 0.6667, 0.494], ["Si", 0.0, 0.1667, 0.494], ["C", 0.1667, 0.6667, 0.4801], ["C", 0.3333, 0.0, 0.4801], ["C", 0.1667, 0.1667, 0.4801], ["C", 0.3333, 0.5, 0.4801], ["C", 0.5, 0.8333, 0.4801], ["C", 0.5, 0.3333, 0.4801], ["C", 0.6667, 0.6667, 0.4801], ["C", 0.8333, 0.0, 0.4801], ["C", 0.6667, 0.1667, 0.4801], ["C", 0.8333, 0.5, 0.4801], ["C", 0.0, 0.8333, 0.4801], ["C", 0.0, 0.3333, 0.4801], ["Si", 0.1667, 0.6667, 0.4384], ["Si", 0.3333, 0.0, 0.4384], ["Si", 0.1667, 0.1667, 0.4384], ["Si", 0.3333, 0.5, 0.4384], ["Si", 0.5, 0.8333, 0.4384], ["Si", 0.5, 0.3333, 0.4384], ["Si", 0.6667, 0.6667, 0.4384], ["Si", 0.8333, 0.0, 0.4384], ["Si", 0.6667, 0.1667, 0.4384], ["Si", 0.8333, 0.5, 0.4384], ["Si", 0.0, 0.8333, 0.4384], ["Si", 0.0, 0.3333, 0.4384], ["C", 1.0, 0.5, 0.4246], ["C", 0.1667, 0.8333, 0.4246], ["C", 0.0, 0.0, 0.4246], ["C", 0.1667, 0.3333, 0.4246], ["C", 0.3333, 0.6667, 0.4246], ["C", 0.3333, 0.1667, 0.4246], ["C", 0.5, 0.5, 0.4246], ["C", 0.6667, 0.8333, 0.4246], ["C", 0.5, 1.0, 0.4246], ["C", 0.6667, 0.3333, 0.4246], ["C", 0.8333, 0.6667, 0.4246], ["C", 0.8333, 0.1667, 0.4246], ["Si", 1.0, 0.5, 0.3828], ["Si", 0.1667, 0.8333, 0.3828], ["Si", 0.0, 0.0, 0.3828], ["Si", 0.1667, 0.3333, 0.3828], ["Si", 0.3333, 0.6667, 0.3828], ["Si", 0.3333, 0.1667, 0.3828], ["Si", 0.5, 0.5, 0.3828], ["Si", 0.6667, 0.8333, 0.3828], ["Si", 0.5, 1.0, 0.3828], ["Si", 0.6667, 0.3333, 0.3828], ["Si", 0.8333, 0.6667, 0.3828], ["Si", 0.8333, 0.1667, 0.3828], ["C", 0.1667, 0.6667, 0.3689], ["C", 0.3333, 0.0, 0.3689], ["C", 0.1667, 0.1667, 0.3689], ["C", 0.3333, 0.5, 0.3689], ["C", 0.5, 0.8333, 0.3689], ["C", 0.5, 0.3333, 0.3689], ["C", 0.6667, 0.6667, 0.3689], ["C", 0.8333, 0.0, 0.3689], ["C", 0.6667, 0.1667, 0.3689], ["C", 0.8333, 0.5, 0.3689], ["C", 0.0, 0.8333, 0.3689], ["C", 0.0, 0.3333, 0.3689], ["H", 0.1667, 0.6667, 0.3452], ["H", 0.3333, 0.0, 0.3452], ["H", 0.1667, 0.1667, 0.3452], ["H", 0.3333, 0.5, 0.3452], ["H", 0.5, 0.8333, 0.3452], ["H", 0.5, 0.3333, 0.3452], ["H", 0.6667, 0.6667, 0.3452], ["H", 0.8333, 0.0, 0.3452], ["H", 0.6667, 0.1667, 0.3452], ["H", 0.8333, 0.5, 0.3452], ["H", 0.0, 0.8333, 0.3452], ["H", 0.0, 0.3333, 0.3452], ["Si", 0.005, 0.5087, 0.9972], ["Si", 0.1662, 0.8375, 0.9998], ["Si", 0.0012, 0.0042, 0.0009], ["Si", 0.1698, 0.3398, 0.0015], ["Si", 0.3376, 0.6739, 0.0016], ["Si", 0.3347, 0.172, 0.0022], ["Si", 0.4968, 0.5005, 0.0021], ["Si", 0.6627, 0.8357, 0.9994], ["Si", 0.5032, 0.0062, 0.9982], ["Si", 0.6634, 0.3346, 0.9983], ["Si", 0.8262, 0.6666, 0.9979], ["Si", 0.8343, 0.1694, 0.9996], ["C", 0.1682, 0.6719, 0.0136], ["C", 0.3343, 0.0033, 0.0133], ["C", 0.1672, 0.1708, 0.015], ["C", 0.3333, 0.505, 0.015], ["C", 0.5008, 0.8403, 0.0144], ["C", 0.5005, 0.3361, 0.0152], ["C", 0.6638, 0.6689, 0.0139], ["C", 0.8329, 0.0019, 0.0135], ["C", 0.6684, 0.1703, 0.0131], ["C", 0.834, 0.5023, 0.0116], ["C", 0.9974, 0.834, 0.0127], ["C", 0.0008, 0.3384, 0.0126], ["Si", 0.1665, 0.6675, 0.0554], ["Si", 0.3338, 0.0002, 0.0554], ["Si", 0.1667, 0.1673, 0.0562], ["Si", 0.3333, 0.5009, 0.0563], ["Si", 0.5004, 0.8351, 0.0557], ["Si", 0.5006, 0.3338, 0.0562], ["Si", 0.6665, 0.6672, 0.0555], ["Si", 0.8329, 0.0001, 0.0554], ["Si", 0.667, 0.1673, 0.0551], ["Si", 0.8335, 0.5002, 0.0544], ["Si", 0.9992, 0.8329, 0.0551], ["Si", 0.9997, 0.3345, 0.0551], ["C", 0.1667, 0.5, 0.0694], ["C", 0.3333, 0.8333, 0.0694], ["C", 0.1667, 1.0, 0.0694], ["C", 0.3333, 0.3333, 0.0694], ["C", 0.5, 0.6667, 0.0694], ["C", 0.5, 0.1667, 0.0694], ["C", 0.6667, 0.5, 0.0694], ["C", 0.8333, 0.8333, 0.0694], ["C", 0.6667, 1.0, 0.0694], ["C", 0.8333, 0.3333, 0.0694], ["C", 0.0, 0.6667, 0.0694], ["C", 0.0, 0.1667, 0.0694], ["Si", 0.1667, 0.5, 0.1112], ["Si", 0.3333, 0.8333, 0.1112], ["Si", 0.1667, 1.0, 0.1112], ["Si", 0.3333, 0.3333, 0.1112], ["Si", 0.5, 0.6667, 0.1112], ["Si", 0.5, 0.1667, 0.1112], ["Si", 0.6667, 0.5, 0.1112], ["Si", 0.8333, 0.8333, 0.1112], ["Si", 0.6667, 1.0, 0.1112], ["Si", 0.8333, 0.3333, 0.1112], ["Si", 0.0, 0.6667, 0.1112], ["Si", 0.0, 0.1667, 0.1112], ["C", 0.1667, 0.6667, 0.1251], ["C", 0.3333, 0.0, 0.1251], ["C", 0.1667, 0.1667, 0.1251], ["C", 0.3333, 0.5, 0.1251], ["C", 0.5, 0.8333, 0.1251], ["C", 0.5, 0.3333, 0.1251], ["C", 0.6667, 0.6667, 0.1251], ["C", 0.8333, 0.0, 0.1251], ["C", 0.6667, 0.1667, 0.1251], ["C", 0.8333, 0.5, 0.1251], ["C", 0.0, 0.8333, 0.1251], ["C", 0.0, 0.3333, 0.1251], ["Si", 0.1667, 0.6667, 0.1668], ["Si", 0.3333, 0.0, 0.1668], ["Si", 0.1667, 0.1667, 0.1668], ["Si", 0.3333, 0.5, 0.1668], ["Si", 0.5, 0.8333, 0.1668], ["Si", 0.5, 0.3333, 0.1668], ["Si", 0.6667, 0.6667, 0.1668], ["Si", 0.8333, 0.0, 0.1668], ["Si", 0.6667, 0.1667, 0.1668], ["Si", 0.8333, 0.5, 0.1668], ["Si", 0.0, 0.8333, 0.1668], ["Si", 0.0, 0.3333, 0.1668], ["C", 1.0, 0.5, 0.1806], ["C", 0.1667, 0.8333, 0.1806], ["C", 0.0, 0.0, 0.1806], ["C", 0.1667, 0.3333, 0.1806], ["C", 0.3333, 0.6667, 0.1806], ["C", 0.3333, 0.1667, 0.1806], ["C", 0.5, 0.5, 0.1806], ["C", 0.6667, 0.8333, 0.1806], ["C", 0.5, 1.0, 0.1806], ["C", 0.6667, 0.3333, 0.1806], ["C", 0.8333, 0.6667, 0.1806], ["C", 0.8333, 0.1667, 0.1806], ["Si", 1.0, 0.5, 0.2224], ["Si", 0.1667, 0.8333, 0.2224], ["Si", 0.0, 0.0, 0.2224], ["Si", 0.1667, 0.3333, 0.2224], ["Si", 0.3333, 0.6667, 0.2224], ["Si", 0.3333, 0.1667, 0.2224], ["Si", 0.5, 0.5, 0.2224], ["Si", 0.6667, 0.8333, 0.2224], ["Si", 0.5, 1.0, 0.2224], ["Si", 0.6667, 0.3333, 0.2224], ["Si", 0.8333, 0.6667, 0.2224], ["Si", 0.8333, 0.1667, 0.2224], ["C", 0.1667, 0.6667, 0.2364], ["C", 0.3333, 0.0, 0.2364], ["C", 0.1667, 0.1667, 0.2364], ["C", 0.3333, 0.5, 0.2364], ["C", 0.5, 0.8333, 0.2364], ["C", 0.5, 0.3333, 0.2364], ["C", 0.6667, 0.6667, 0.2364], ["C", 0.8333, 0.0, 0.2364], ["C", 0.6667, 0.1667, 0.2364], ["C", 0.8333, 0.5, 0.2364], ["C", 0.0, 0.8333, 0.2364], ["C", 0.0, 0.3333, 0.2364], ["H", 0.1667, 0.6667, 0.26], ["H", 0.3333, 0.0, 0.26], ["H", 0.1667, 0.1667, 0.26], ["H", 0.3333, 0.5, 0.26], ["H", 0.5, 0.8333, 0.26], ["H", 0.5, 0.3333, 0.26], ["H", 0.6667, 0.6667, 0.26], ["H", 0.8333, 0.0, 0.26], ["H", 0.6667, 0.1667, 0.26], ["H", 0.8333, 0.5, 0.26], ["H", 0.0, 0.8333, 0.26], ["H", 0.0, 0.3333, 0.26], ["Ga", 0.1902, 0.6907, 0.9445], ["O", 0.3085, 0.482, 0.691], ["O", 0.3301, 0.9946, 0.6847], ["O", 0.6015, 0.9046, 0.911], ["O", 0.0283, 0.9151, 0.9107], ["O", 0.5489, 0.5729, 0.8603], ["Ga", 0.8904, 0.0392, 0.7982], ["Ga", 0.3302, 0.8268, 0.6686], ["O", 0.3292, 0.0856, 0.7991], ["Ga", 0.6308, 0.9586, 0.8347], ["Ga", 0.0656, 0.5979, 0.7678], ["O", 0.095, 0.1368, 0.7992], ["O", 0.8146, 0.8471, 0.8783], ["Ga", 0.6743, 0.1731, 0.7832], ["O", 0.7356, 0.1435, 0.8502], ["O", 0.328, 0.3142, 0.7593], ["O", 0.843, 0.5823, 0.8406], ["Ga", 0.8183, 0.5868, 0.7437], ["Ga", 0.5155, 0.4706, 0.7599], ["O", 0.8495, 0.1679, 0.9629], ["Ga", 0.2359, 0.6147, 0.8171], ["O", 0.126, 0.9863, 0.7512], ["Ga", 0.723, 0.0707, 0.93], ["Ga", 0.3728, 0.95, 0.782], ["Ga", 0.2047, 0.9493, 0.8823], ["Ga", 0.5787, 0.4485, 0.8831], ["O", 0.9103, 0.4031, 0.8699], ["Ga", 0.1606, 0.4995, 0.6658], ["O", 0.1119, 0.4561, 0.7578], ["O", 0.4893, 0.3642, 0.9193], ["O", 0.9959, 0.9771, 0.6415], ["Al", 0.7533, 0.5001, 0.809], ["O", 0.8294, 0.5025, 0.6859], ["O", 0.3331, 0.1784, 0.9654], ["O", 0.1853, 0.2031, 0.9216], ["Al", 0.0048, 0.6632, 0.6936], ["O", 0.1838, 0.3522, 0.6412], ["Ga", 0.5026, 0.1705, 0.9375], ["O", 0.5049, 0.0007, 0.6421], ["O", 0.3619, 0.5609, 0.8079], ["O", 0.2075, 0.6571, 0.8546], ["O", 0.1723, 0.1608, 0.6825], ["O", 0.6828, 0.8492, 0.6415], ["O", 0.5127, 0.0187, 0.9619], ["O", 0.8345, 0.996, 0.6883], ["O", 0.6543, 0.1827, 0.689], ["O", 0.6607, 0.1927, 0.9144], ["Ga", 0.9384, 0.9171, 0.7435], ["Ga", 0.0088, 0.1739, 0.6915], ["Al", 0.494, 0.7672, 0.9374], ["O", 0.7846, 0.2651, 0.7484], ["Ga", 0.469, 0.2079, 0.8281], ["O", 0.9936, 0.826, 0.6877], ["Ga", 0.4861, 0.1613, 0.6669], ["O", 0.0796, 0.2394, 0.7299], ["Al", 0.3364, 0.3297, 0.9434], ["O", 0.5003, 0.8323, 0.6881], ["O", 0.1834, 0.342, 0.9649], ["O", 0.5063, 0.0935, 0.7543], ["O", 0.034, 0.5318, 0.9613], ["O", 0.6635, 0.6643, 0.6868], ["O", 0.0337, 0.489, 0.8179], ["O", 0.6373, 0.4192, 0.7395], ["O", 0.6431, 0.8355, 0.9641], ["Ga", 0.9308, 0.2995, 0.8369], ["O", 0.317, 0.7407, 0.9132], ["O", 0.1673, 0.841, 0.9627], ["Ga", 0.2495, 0.4207, 0.7363], ["O", 0.7592, 0.9074, 0.8213], ["O", 0.8113, 0.6626, 0.6412], ["O", 0.8071, 0.1616, 0.6424], ["O", 0.4964, 0.3306, 0.6848], ["Al", 0.0032, 0.5853, 0.854], ["O", 0.7497, 0.5783, 0.9036], ["Ga", 0.8326, 0.3388, 0.6665], ["O", 0.4768, 0.4841, 0.9659], ["Ga", 0.1734, 0.1968, 0.8365], ["O", 0.2361, 0.7498, 0.7863], ["O", 0.5428, 0.997, 0.8031], ["O", 0.4936, 0.4838, 0.6412], ["Ga", 0.951, 0.2554, 0.7554], ["O", 0.5067, 0.8061, 0.8584], ["O", 0.0186, 0.0217, 0.9647], ["Al", 0.4716, 0.5119, 0.8252], ["O", 0.3192, 0.666, 0.6415], ["O", 0.3222, 0.0391, 0.9174], ["O", 0.6001, 0.5238, 0.7977], ["O", 0.0276, 0.213, 0.8536], ["O", 0.6378, 0.3259, 0.9631], ["O", 0.8795, 0.5557, 0.7801], ["Ga", 0.1577, 0.985, 0.6682], ["O", 0.4484, 0.5776, 0.7388], ["Ga", 0.8307, 0.8272, 0.6673], ["Ga", 0.7202, 0.2627, 0.8775], ["Ga", 0.6688, 0.9881, 0.6678], ["O", 0.7883, 0.7379, 0.7436], ["O", 0.3396, 0.1675, 0.64], ["O", 0.6455, 0.3016, 0.8065], ["Ga", 0.6219, 0.2384, 0.7269], ["O", 0.3696, 0.3159, 0.832], ["O", 0.3556, 0.9578, 0.8613], ["O", 0.1673, 0.6633, 0.6854], ["Ga", 0.4968, 0.6597, 0.7], ["O", 0.9949, 0.4855, 0.6405], ["O", 0.6668, 0.3322, 0.641], ["O", 0.3452, 0.6839, 0.965], ["O", 0.1267, 0.0446, 0.8615], ["O", 0.8671, 0.0329, 0.7577], ["O", 0.8029, 0.6609, 0.9625], ["Ga", 0.6613, 0.5027, 0.6677], ["O", 0.0486, 0.738, 0.879], ["O", 0.0065, 0.6454, 0.7322], ["O", 0.5374, 0.6431, 0.9184], ["O", 0.9924, 0.3382, 0.6849], ["O", 0.1783, 0.8453, 0.6408], ["O", 0.9031, 0.1232, 0.9111], ["Al", 0.2237, 0.1349, 0.7739], ["Ga", 0.6419, 0.561, 0.939], ["Ga", 0.3316, 0.3339, 0.6666], ["O", 0.8688, 0.2092, 0.7972], ["Ga", 0.9727, 0.0433, 0.8836], ["O", 0.5712, 0.2924, 0.8638], ["Ga", 0.1654, 0.0134, 0.9402], ["Al", 0.8979, 0.7475, 0.8919], ["Ga", 0.0264, 0.1854, 0.9433], ["Ga", 0.6162, 0.757, 0.8838], ["Al", 0.3499, 0.7992, 0.8748]]}, "structure_after_r2scan": {"lattice_angstrom": [[9.228, 5.328, 0.0], [-9.228, 5.328, 0.0], [0.0, 0.0, 45.279]], "sites_fractional": [["Si", 0.9966, 0.4955, 0.6049], ["Si", 0.1639, 0.8303, 0.6052], ["Si", 0.9962, 0.9922, 0.606], ["Si", 0.1655, 0.3318, 0.605], ["Si", 0.3286, 0.6629, 0.6055], ["Si", 0.3325, 0.1631, 0.6037], ["Si", 0.496, 0.4956, 0.6051], ["Si", 0.6654, 0.8312, 0.6054], ["Si", 0.4979, 0.9961, 0.6049], ["Si", 0.6642, 0.33, 0.6044], ["Si", 0.8278, 0.6626, 0.6056], ["Si", 0.8276, 0.162, 0.606], ["C", 0.1631, 0.6634, 0.5915], ["C", 0.332, 0.9962, 0.591], ["C", 0.1635, 0.1626, 0.5922], ["C", 0.3313, 0.4983, 0.5912], ["C", 0.4976, 0.8298, 0.5921], ["C", 0.4987, 0.3309, 0.5907], ["C", 0.6628, 0.6638, 0.5915], ["C", 0.8323, 0.9982, 0.592], ["C", 0.6634, 0.1634, 0.5912], ["C", 0.8307, 0.4974, 0.5917], ["C", 0.9964, 0.828, 0.5914], ["C", 0.9965, 0.3283, 0.5918], ["Si", 0.1658, 0.6661, 0.5498], ["Si", 0.3333, 0.9992, 0.5495], ["Si", 0.1656, 0.1657, 0.5499], ["Si", 0.3332, 0.5001, 0.5497], ["Si", 0.4995, 0.8325, 0.5499], ["Si", 0.5, 0.333, 0.5494], ["Si", 0.6658, 0.6663, 0.5498], ["Si", 0.8336, 0.0001, 0.55], ["Si", 0.666, 0.166, 0.5496], ["Si", 0.833, 0.4999, 0.5498], ["Si", 0.9992, 0.832, 0.5498], ["Si", 0.9992, 0.332, 0.5499], ["C", 0.1667, 0.5, 0.5358], ["C", 0.3333, 0.8333, 0.5358], ["C", 0.1667, 1.0, 0.5358], ["C", 0.3333, 0.3333, 0.5358], ["C", 0.5, 0.6667, 0.5358], ["C", 0.5, 0.1667, 0.5358], ["C", 0.6667, 0.5, 0.5358], ["C", 0.8333, 0.8333, 0.5358], ["C", 0.6667, 1.0, 0.5358], ["C", 0.8333, 0.3333, 0.5358], ["C", 0.0, 0.6667, 0.5358], ["C", 0.0, 0.1667, 0.5358], ["Si", 0.1667, 0.5, 0.494], ["Si", 0.3333, 0.8333, 0.494], ["Si", 0.1667, 1.0, 0.494], ["Si", 0.3333, 0.3333, 0.494], ["Si", 0.5, 0.6667, 0.494], ["Si", 0.5, 0.1667, 0.494], ["Si", 0.6667, 0.5, 0.494], ["Si", 0.8333, 0.8333, 0.494], ["Si", 0.6667, 1.0, 0.494], ["Si", 0.8333, 0.3333, 0.494], ["Si", 0.0, 0.6667, 0.494], ["Si", 0.0, 0.1667, 0.494], ["C", 0.1667, 0.6667, 0.4801], ["C", 0.3333, 0.0, 0.4801], ["C", 0.1667, 0.1667, 0.4801], ["C", 0.3333, 0.5, 0.4801], ["C", 0.5, 0.8333, 0.4801], ["C", 0.5, 0.3333, 0.4801], ["C", 0.6667, 0.6667, 0.4801], ["C", 0.8333, 0.0, 0.4801], ["C", 0.6667, 0.1667, 0.4801], ["C", 0.8333, 0.5, 0.4801], ["C", 0.0, 0.8333, 0.4801], ["C", 0.0, 0.3333, 0.4801], ["Si", 0.1667, 0.6667, 0.4384], ["Si", 0.3333, 0.0, 0.4384], ["Si", 0.1667, 0.1667, 0.4384], ["Si", 0.3333, 0.5, 0.4384], ["Si", 0.5, 0.8333, 0.4384], ["Si", 0.5, 0.3333, 0.4384], ["Si", 0.6667, 0.6667, 0.4384], ["Si", 0.8333, 0.0, 0.4384], ["Si", 0.6667, 0.1667, 0.4384], ["Si", 0.8333, 0.5, 0.4384], ["Si", 0.0, 0.8333, 0.4384], ["Si", 0.0, 0.3333, 0.4384], ["C", 1.0, 0.5, 0.4246], ["C", 0.1667, 0.8333, 0.4246], ["C", 0.0, 0.0, 0.4246], ["C", 0.1667, 0.3333, 0.4246], ["C", 0.3333, 0.6667, 0.4246], ["C", 0.3333, 0.1667, 0.4246], ["C", 0.5, 0.5, 0.4246], ["C", 0.6667, 0.8333, 0.4246], ["C", 0.5, 1.0, 0.4246], ["C", 0.6667, 0.3333, 0.4246], ["C", 0.8333, 0.6667, 0.4246], ["C", 0.8333, 0.1667, 0.4246], ["Si", 1.0, 0.5, 0.3828], ["Si", 0.1667, 0.8333, 0.3828], ["Si", 0.0, 0.0, 0.3828], ["Si", 0.1667, 0.3333, 0.3828], ["Si", 0.3333, 0.6667, 0.3828], ["Si", 0.3333, 0.1667, 0.3828], ["Si", 0.5, 0.5, 0.3828], ["Si", 0.6667, 0.8333, 0.3828], ["Si", 0.5, 1.0, 0.3828], ["Si", 0.6667, 0.3333, 0.3828], ["Si", 0.8333, 0.6667, 0.3828], ["Si", 0.8333, 0.1667, 0.3828], ["C", 0.1667, 0.6667, 0.3689], ["C", 0.3333, 0.0, 0.3689], ["C", 0.1667, 0.1667, 0.3689], ["C", 0.3333, 0.5, 0.3689], ["C", 0.5, 0.8333, 0.3689], ["C", 0.5, 0.3333, 0.3689], ["C", 0.6667, 0.6667, 0.3689], ["C", 0.8333, 0.0, 0.3689], ["C", 0.6667, 0.1667, 0.3689], ["C", 0.8333, 0.5, 0.3689], ["C", 0.0, 0.8333, 0.3689], ["C", 0.0, 0.3333, 0.3689], ["H", 0.1667, 0.6667, 0.3452], ["H", 0.3333, 0.0, 0.3452], ["H", 0.1667, 0.1667, 0.3452], ["H", 0.3333, 0.5, 0.3452], ["H", 0.5, 0.8333, 0.3452], ["H", 0.5, 0.3333, 0.3452], ["H", 0.6667, 0.6667, 0.3452], ["H", 0.8333, 0.0, 0.3452], ["H", 0.6667, 0.1667, 0.3452], ["H", 0.8333, 0.5, 0.3452], ["H", 0.0, 0.8333, 0.3452], ["H", 0.0, 0.3333, 0.3452], ["Si", 0.0068, 0.5084, 0.9973], ["Si", 0.1691, 0.8377, 0.0007], ["Si", 0.0026, 0.0028, 0.0009], ["Si", 0.1702, 0.3374, 0.0006], ["Si", 0.3377, 0.6731, 0.0003], ["Si", 0.3358, 0.17, 0.0022], ["Si", 0.4993, 0.4993, 0.0017], ["Si", 0.6664, 0.8332, 0.0003], ["Si", 0.5043, 0.0063, 0.9987], ["Si", 0.6679, 0.3349, 0.9998], ["Si", 0.8302, 0.6656, 0.9989], ["Si", 0.8362, 0.1673, 0.9992], ["C", 0.1704, 0.6711, 0.0136], ["C", 0.3364, 0.0032, 0.0139], ["C", 0.1686, 0.17, 0.0148], ["C", 0.3347, 0.5044, 0.0139], ["C", 0.5022, 0.8386, 0.0138], ["C", 0.5024, 0.3349, 0.0151], ["C", 0.6661, 0.6669, 0.0142], ["C", 0.8345, 0.0008, 0.0136], ["C", 0.6709, 0.1696, 0.0131], ["C", 0.8368, 0.5018, 0.0126], ["C", 0.9995, 0.8337, 0.0131], ["C", 0.0019, 0.3372, 0.0121], ["Si", 0.1671, 0.6672, 0.0554], ["Si", 0.3342, 0.0003, 0.0556], ["Si", 0.1668, 0.1672, 0.056], ["Si", 0.3335, 0.5009, 0.0558], ["Si", 0.5001, 0.8345, 0.0554], ["Si", 0.5007, 0.3336, 0.0562], ["Si", 0.6666, 0.6665, 0.0556], ["Si", 0.8333, 0.9999, 0.0554], ["Si", 0.6676, 0.1671, 0.0552], ["Si", 0.8342, 0.5001, 0.0548], ["Si", 0.9993, 0.8329, 0.0553], ["Si", 0.9998, 0.3341, 0.0548], ["C", 0.1667, 0.5, 0.0694], ["C", 0.3333, 0.8333, 0.0694], ["C", 0.1667, 1.0, 0.0694], ["C", 0.3333, 0.3333, 0.0694], ["C", 0.5, 0.6667, 0.0694], ["C", 0.5, 0.1667, 0.0694], ["C", 0.6667, 0.5, 0.0694], ["C", 0.8333, 0.8333, 0.0694], ["C", 0.6667, 1.0, 0.0694], ["C", 0.8333, 0.3333, 0.0694], ["C", 0.0, 0.6667, 0.0694], ["C", 0.0, 0.1667, 0.0694], ["Si", 0.1667, 0.5, 0.1112], ["Si", 0.3333, 0.8333, 0.1112], ["Si", 0.1667, 1.0, 0.1112], ["Si", 0.3333, 0.3333, 0.1112], ["Si", 0.5, 0.6667, 0.1112], ["Si", 0.5, 0.1667, 0.1112], ["Si", 0.6667, 0.5, 0.1112], ["Si", 0.8333, 0.8333, 0.1112], ["Si", 0.6667, 1.0, 0.1112], ["Si", 0.8333, 0.3333, 0.1112], ["Si", 0.0, 0.6667, 0.1112], ["Si", 0.0, 0.1667, 0.1112], ["C", 0.1667, 0.6667, 0.1251], ["C", 0.3333, 0.0, 0.1251], ["C", 0.1667, 0.1667, 0.1251], ["C", 0.3333, 0.5, 0.1251], ["C", 0.5, 0.8333, 0.1251], ["C", 0.5, 0.3333, 0.1251], ["C", 0.6667, 0.6667, 0.1251], ["C", 0.8333, 0.0, 0.1251], ["C", 0.6667, 0.1667, 0.1251], ["C", 0.8333, 0.5, 0.1251], ["C", 0.0, 0.8333, 0.1251], ["C", 0.0, 0.3333, 0.1251], ["Si", 0.1667, 0.6667, 0.1668], ["Si", 0.3333, 0.0, 0.1668], ["Si", 0.1667, 0.1667, 0.1668], ["Si", 0.3333, 0.5, 0.1668], ["Si", 0.5, 0.8333, 0.1668], ["Si", 0.5, 0.3333, 0.1668], ["Si", 0.6667, 0.6667, 0.1668], ["Si", 0.8333, 0.0, 0.1668], ["Si", 0.6667, 0.1667, 0.1668], ["Si", 0.8333, 0.5, 0.1668], ["Si", 0.0, 0.8333, 0.1668], ["Si", 0.0, 0.3333, 0.1668], ["C", 1.0, 0.5, 0.1806], ["C", 0.1667, 0.8333, 0.1806], ["C", 0.0, 0.0, 0.1806], ["C", 0.1667, 0.3333, 0.1806], ["C", 0.3333, 0.6667, 0.1806], ["C", 0.3333, 0.1667, 0.1806], ["C", 0.5, 0.5, 0.1806], ["C", 0.6667, 0.8333, 0.1806], ["C", 0.5, 1.0, 0.1806], ["C", 0.6667, 0.3333, 0.1806], ["C", 0.8333, 0.6667, 0.1806], ["C", 0.8333, 0.1667, 0.1806], ["Si", 1.0, 0.5, 0.2224], ["Si", 0.1667, 0.8333, 0.2224], ["Si", 0.0, 0.0, 0.2224], ["Si", 0.1667, 0.3333, 0.2224], ["Si", 0.3333, 0.6667, 0.2224], ["Si", 0.3333, 0.1667, 0.2224], ["Si", 0.5, 0.5, 0.2224], ["Si", 0.6667, 0.8333, 0.2224], ["Si", 0.5, 1.0, 0.2224], ["Si", 0.6667, 0.3333, 0.2224], ["Si", 0.8333, 0.6667, 0.2224], ["Si", 0.8333, 0.1667, 0.2224], ["C", 0.1667, 0.6667, 0.2364], ["C", 0.3333, 0.0, 0.2364], ["C", 0.1667, 0.1667, 0.2364], ["C", 0.3333, 0.5, 0.2364], ["C", 0.5, 0.8333, 0.2364], ["C", 0.5, 0.3333, 0.2364], ["C", 0.6667, 0.6667, 0.2364], ["C", 0.8333, 0.0, 0.2364], ["C", 0.6667, 0.1667, 0.2364], ["C", 0.8333, 0.5, 0.2364], ["C", 0.0, 0.8333, 0.2364], ["C", 0.0, 0.3333, 0.2364], ["H", 0.1667, 0.6667, 0.26], ["H", 0.3333, 0.0, 0.26], ["H", 0.1667, 0.1667, 0.26], ["H", 0.3333, 0.5, 0.26], ["H", 0.5, 0.8333, 0.26], ["H", 0.5, 0.3333, 0.26], ["H", 0.6667, 0.6667, 0.26], ["H", 0.8333, 0.0, 0.26], ["H", 0.6667, 0.1667, 0.26], ["H", 0.8333, 0.5, 0.26], ["H", 0.0, 0.8333, 0.26], ["H", 0.0, 0.3333, 0.26], ["Ga", 0.1834, 0.6949, 0.9433], ["O", 0.3004, 0.4707, 0.6906], ["O", 0.3265, 0.9875, 0.685], ["O", 0.573, 0.8763, 0.9139], ["O", 0.0288, 0.8636, 0.9158], ["O", 0.537, 0.538, 0.86], ["Ga", 0.8881, 0.0055, 0.7989], ["Ga", 0.3256, 0.8182, 0.6688], ["O", 0.3172, 0.041, 0.7996], ["Ga", 0.629, 0.9348, 0.8356], ["Ga", 0.0451, 0.5535, 0.7692], ["O", 0.0895, 0.0962, 0.8013], ["O", 0.7864, 0.8116, 0.8844], ["Ga", 0.6571, 0.1298, 0.7833], ["O", 0.729, 0.1183, 0.8519], ["O", 0.3102, 0.2749, 0.7601], ["O", 0.8156, 0.5298, 0.8378], ["Ga", 0.8018, 0.5381, 0.7416], ["Ga", 0.4989, 0.4279, 0.7589], ["O", 0.8475, 0.1588, 0.9624], ["Ga", 0.2276, 0.5834, 0.816], ["O", 0.119, 0.9486, 0.7521], ["Ga", 0.7061, 0.0442, 0.9316], ["Ga", 0.3602, 0.9092, 0.7817], ["Ga", 0.1782, 0.91, 0.8852], ["Ga", 0.5736, 0.4225, 0.8842], ["O", 0.9115, 0.3837, 0.869], ["Ga", 0.1558, 0.4922, 0.6659], ["O", 0.0971, 0.416, 0.7591], ["O", 0.4881, 0.3366, 0.9208], ["O", 0.9903, 0.9679, 0.6421], ["Al", 0.7235, 0.4402, 0.8073], ["O", 0.823, 0.4938, 0.6875], ["O", 0.3353, 0.1746, 0.9654], ["O", 0.1831, 0.1931, 0.9217], ["Al", 0.0009, 0.6541, 0.6955], ["O", 0.1788, 0.3457, 0.6412], ["Ga", 0.4922, 0.1532, 0.9354], ["O", 0.5002, 0.9937, 0.6423], ["O", 0.3382, 0.5071, 0.8112], ["O", 0.1959, 0.6519, 0.8503], ["O", 0.1677, 0.1522, 0.6818], ["O", 0.6766, 0.8424, 0.6416], ["O", 0.5161, 0.023, 0.9624], ["O", 0.8255, 0.986, 0.688], ["O", 0.6458, 0.1639, 0.6885], ["O", 0.6608, 0.1792, 0.9156], ["Ga", 0.9329, 0.8729, 0.7423], ["Ga", 0.001, 0.1615, 0.6896], ["Al", 0.5054, 0.7365, 0.9402], ["O", 0.7664, 0.2129, 0.7481], ["Ga", 0.442, 0.1391, 0.8344], ["O", 0.9871, 0.8187, 0.6906], ["Ga", 0.4809, 0.1544, 0.6664], ["O", 0.066, 0.2087, 0.7287], ["Al", 0.3354, 0.3258, 0.9429], ["O", 0.4928, 0.819, 0.6889], ["O", 0.1817, 0.3362, 0.964], ["O", 0.4901, 0.048, 0.754], ["O", 0.0336, 0.5336, 0.9615], ["O", 0.6565, 0.6552, 0.6874], ["O", 0.024, 0.4623, 0.8161], ["O", 0.6178, 0.3706, 0.7394], ["O", 0.6528, 0.8266, 0.9647], ["Ga", 0.9208, 0.2755, 0.8353], ["O", 0.2511, 0.7486, 0.9065], ["O", 0.1758, 0.8453, 0.9642], ["Ga", 0.2355, 0.3866, 0.7371], ["O", 0.7809, 0.9036, 0.8296], ["O", 0.8086, 0.657, 0.6419], ["O", 0.8049, 0.1571, 0.6425], ["O", 0.4899, 0.3232, 0.6842], ["Al", 0.9859, 0.5631, 0.8511], ["O", 0.7425, 0.5476, 0.906], ["Ga", 0.8297, 0.3315, 0.6661], ["O", 0.4864, 0.4809, 0.9652], ["Ga", 0.1601, 0.1575, 0.8391], ["O", 0.2272, 0.7099, 0.7847], ["O", 0.5357, 0.9477, 0.8021], ["O", 0.4905, 0.4796, 0.6412], ["Ga", 0.9374, 0.2139, 0.7554], ["O", 0.4933, 0.7869, 0.8587], ["O", 0.0171, 0.0166, 0.9646], ["Al", 0.453, 0.4578, 0.8259], ["O", 0.3146, 0.6607, 0.6418], ["O", 0.3163, 0.0317, 0.9161], ["O", 0.5768, 0.4733, 0.7972], ["O", 0.0167, 0.1903, 0.8527], ["O", 0.651, 0.3321, 0.9636], ["O", 0.8494, 0.4904, 0.7781], ["Ga", 0.1517, 0.9752, 0.6685], ["O", 0.4354, 0.5404, 0.7387], ["Ga", 0.8217, 0.8185, 0.6671], ["Ga", 0.7232, 0.2472, 0.8785], ["Ga", 0.6602, 0.9789, 0.668], ["O", 0.78, 0.6946, 0.745], ["O", 0.3369, 0.1621, 0.64], ["O", 0.6177, 0.243, 0.8086], ["Ga", 0.6057, 0.1924, 0.7273], ["O", 0.3565, 0.2655, 0.8354], ["O", 0.3455, 0.9569, 0.8586], ["O", 0.1624, 0.6564, 0.6859], ["Ga", 0.4855, 0.6419, 0.7004], ["O", 0.9909, 0.4804, 0.641], ["O", 0.6651, 0.328, 0.6415], ["O", 0.3444, 0.6855, 0.9629], ["O", 0.0932, 0.0086, 0.8656], ["O", 0.8647, 0.9904, 0.7589], ["O", 0.8087, 0.6516, 0.9634], ["Ga", 0.6553, 0.4949, 0.6676], ["O", 0.015, 0.7173, 0.8724], ["O", 0.9988, 0.6156, 0.7335], ["O", 0.4848, 0.6007, 0.9157], ["O", 0.9874, 0.3293, 0.6853], ["O", 0.1726, 0.8396, 0.6413], ["O", 0.8837, 0.089, 0.9107], ["Al", 0.2155, 0.0948, 0.7753], ["Ga", 0.6602, 0.4952, 0.9444], ["Ga", 0.3265, 0.3256, 0.6656], ["O", 0.8579, 0.1716, 0.7972], ["Ga", 0.922, 0.0119, 0.8769], ["O", 0.5684, 0.2665, 0.8659], ["Ga", 0.1631, 0.0058, 0.9404], ["Al", 0.8855, 0.7241, 0.8955], ["Ga", 0.02, 0.1726, 0.9413], ["Ga", 0.583, 0.7134, 0.8838], ["Al", 0.335, 0.7893, 0.8716]]}, "definitions": "The barrier for holes is the channel's valence edge less the insulator's, and that for electrons is the insulator's conduction edge less the channel's. By our own rule, the glass's valence edge passes over one filled level for every 20 anions, which in oxides usually puts it 0.2 to 0.7 eV under the highest, and with nitrogen can put it further. Its conduction edge passes over up to as many empty levels that are spread over fewer than ten atoms.", "run_times": ["r²SCAN and HSE06 on the channel's crystal (8 atoms): 8 s on 16 vCPUs (Intel Xeon).", "melt, quench and vibrations of the glass with PET-MAD, 6 runs (125 atoms): 2,249 to 2,821 s each on 4 vCPUs (AMD EPYC).", "r²SCAN relaxation of the glass in the DFT code, 6 runs (125 atoms): 115 to 425 s each on 16 vCPUs (AMD EPYC, Intel Xeon).", "levels of the glass in the DFT code, once with HSE06 and twice with dielectric-dependent PBE0, 6 runs (125 atoms): 427 to 849 s each on 16 vCPUs (AMD EPYC, Intel Xeon).", "melt and quench of the insulator on the channel with PET-MAD, 10 runs (295 atoms): 1,095 to 3,168 s each on 16 vCPUs (AMD EPYC, Intel Xeon).", "r²SCAN relaxation of the stack in the DFT code, 10 runs (391 atoms): 249 to 512 s each on 16 vCPUs (Intel Xeon)."]}